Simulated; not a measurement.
{"material": "amorphous SiO₂/largely crystalline HfO₂ with an oxide layer of 50% In and 50% Zr", "family": "dipole layers between amorphous silica and largely crystalline hafnia", "design": {"dopant": "Zr", "codopant": "In", "share": 50}, "added_cations_1e14_per_cm2": {"In": 3.63, "Zr": 3.63}, "method": "Learned potentials made this structure. NEP89 quenched the two films, and PET-MAD relaxed them, and then, with every mass set to 25 u, melted the middle of the stack at 5000 K, held it at 3200 K for 4.5 ps, cooled it to 1400 K in 9 ps and then to 100 K, and relaxed it. r²SCAN at 500 eV (PAW, Γ point, dipole correction) then relaxed it for up to 12 steps, towards 0.12 eV/Å. Atoms tagged 0 stayed where the potentials put them, and those tagged 2 moved as one body. The undoped stacks' and crystalline oxides' values were calculated beforehand in the DFT code, with the same PAW files. A threshold shift is the vacuum step of a blank, which is the same stack with a layer of HfO₂, less this stack's.", "check_against_measurements": "This method missed its check: for six elements, differences between mean shifts were 0.32 V off, where 0.25 was allowed and predicting no change gives 0.44. That supports a large change's direction, and not its size. The other quantities are unchecked. No measured shift was compared for In. No measured shift was compared for Zr.", "limits": "There is no silicon channel, gate metal or fixed charge, and the layer was put at the interface by hand. The potentials have no explicit long-range electrostatics. PET-MAD's energies favour large dipoles more than r²SCAN's do, so it probably exaggerates differences between layers. The slab's free faces can set its gap. The melt's height is fixed by an assumed volume for each oxide, which the added thickness mostly repeats.", "note": "This is one small glass. Its step scatters from glass to glass by 0.6 to 1.2 V, depending on the layer, so only the mean of many is a prediction. A state's shares are as the DFT code divides it among the atoms, and another division would give other shares.", "zero_of_the_shifts": "The blank only adds HfO₂ to HfO₂, which should shift nothing, yet its vacuum step lies 0.26 ± 0.05 V from that of the stack with no layer, for an unknown cause. So the zero of these shifts is unsure by about that much, and those from the blank were mostly more negative than the measured ones. This layer's mean shift is negative from the blank and positive from the stack with no layer, so the calculation doesn't show which way it moves a threshold.", "threshold_shift_of_all_cells_V": {"mean": -0.121, "standard_error": 0.066, "cells": 128, "mean_from_the_stack_with_no_layer": 0.144}, "r2SCAN": {"vacuum_step_hafnia_less_silica_eV": -1.369, "slab_gap_eV": 3.366, "highest_filled_state_shares": {"Si": 0.02, "O": 0.96, "Hf": 0.01, "In": 0.01, "Zr": 0.0}, "lowest_empty_state_shares": {"Si": 0.01, "O": 0.5, "Hf": 0.08, "In": 0.31, "Zr": 0.09}, "threshold_shift_V": 0.121, "largest_force_left_eV_per_angstrom": 0.083, "dopants": {"In": {"effective_coordination_number": 4.39, "oxygen_bond_angstrom": 2.103, "share_of_its_oxygens_on_Si": 0.39, "share_of_its_oxygens_on_Hf": 0.61}, "Zr": {"effective_coordination_number": 5.34, "oxygen_bond_angstrom": 2.084, "share_of_its_oxygens_on_Si": 0.22, "share_of_its_oxygens_on_Hf": 0.83}}, "Si_O_Si_bridges": 41, "oxygens_on_one_Si": 14, "O_O_bonds": 0}, "structure_from_the_learned_potentials": {"cell_angstrom": [10.5, 10.5, 29.0], "elements": "Si O O O O O O Si O Si O O Si O Si Si O O O O O O O Si O Si Si Si O Si O O Si O Si O O O Si Si O O O O O O Si Si O O O O O O Si Si O O O O O Si Si O O O O Si O Si O Si Hf O O Hf O O Hf Hf Hf O O Hf O O Hf O O O O O O Hf Hf O O Hf O O O O O O O O Hf O O Hf O O Hf Hf O O Hf O O O O O O Hf O Hf O O O Hf O O O Hf Hf Hf Hf O O O O O Hf Hf O O In O O O O In In O Zr In O Zr O Zr O O O Zr O O", "tags": "1110101010101110100110010101011000111110100101100001110011010011010000012111122211122211212122121112111211122212212212112221211112122121212122221111111111111111111111", "positions_angstrom": [[9.729, 4.195, 11.343], [2.541, 10.386, 11.083], [8.989, 4.233, 12.763], [4.388, 4.452, 6.08], [2.838, 7.757, 11.605], [7.135, 4.186, 6.013], [0.987, 2.296, 9.504], [8.097, 5.47, 6.389], [9.915, 7.474, 19.9], [2.338, 1.19, 5.824], [4.861, 0.781, 11.618], [5.652, 2.505, 7.458], [5.724, 6.311, 9.056], [4.975, 6.834, 12.796], [1.401, 4.37, 15.317], [0.326, 8.301, 8.45], [7.503, 10.061, 15.672], [5.387, 7.601, 8.058], [7.51, 8.94, 6.991], [7.125, 9.938, 11.339], [3.176, 5.107, 12.075], [2.685, 3.723, 7.792], [7.8, 0.941, 7.582], [10.276, 1.612, 10.378], [9.202, 10.196, 5.436], [6.461, 0.903, 11.329], [0.176, 9.542, 5.767], [3.888, 6.506, 11.655], [9.549, 5.746, 5.688], [3.449, 1.228, 11.019], [5.166, 3.02, 14.905], [5.148, 8.707, 5.796], [6.307, 1.23, 8.229], [0.181, 9.492, 7.381], [1.834, 8.926, 11.047], [5.143, 6.392, 15.494], [9.403, 7.825, 9.26], [4.586, 6.276, 10.2], [8.671, 6.275, 9.283], [5.132, 10.328, 6.052], [8.936, 9.456, 13.543], [1.743, 5.409, 5.852], [5.978, 4.854, 8.294], [9.71, 0.251, 9.768], [0.517, 6.892, 7.659], [3.497, 1.857, 9.514], [2.204, 3.853, 12.337], [0.481, 6.482, 6.085], [0.49, 7.967, 5.3], [2.345, 2.781, 5.367], [3.814, 0.568, 5.507], [7.164, 6.639, 9.755], [1.498, 8.562, 9.493], [0.154, 1.254, 11.941], [2.765, 4.144, 6.222], [6.256, 7.944, 6.727], [6.488, 1.485, 9.79], [4.506, 9.377, 17.9], [8.501, 5.274, 7.964], [7.041, 1.948, 12.44], [6.557, 0.323, 5.389], [7.849, 10.387, 6.32], [5.946, 6.581, 14.073], [9.264, 2.896, 10.493], [1.267, 0.123, 5.195], [9.459, 5.527, 10.456], [5.297, 0.058, 7.678], [2.272, 2.344, 8.538], [1.971, 1.234, 7.408], [5.749, 4.013, 6.904], [7.004, 6.656, 6.109], [8.052, 8.828, 14.773], [10.018, 2.173, 23.37], [2.466, 7.789, 16.341], [6.894, 3.824, 20.072], [0.712, 5.824, 19.603], [9.872, 0.468, 19.943], [3.62, 3.922, 23.796], [2.178, 7.421, 22.275], [4.768, 5.67, 23.363], [3.022, 3.85, 18.277], [1.972, 3.588, 13.954], [9.356, 2.086, 18.133], [10.016, 5.673, 23.378], [6.018, 5.671, 21.778], [6.06, 0.42, 23.744], [0.353, 2.304, 19.644], [7.198, 9.078, 18.164], [8.868, 7.424, 23.805], [1.988, 9.472, 18.274], [8.872, 0.429, 23.805], [1.869, 0.5, 20.228], [8.869, 3.921, 23.8], [4.767, 9.168, 23.368], [0.542, 9.299, 19.706], [0.768, 9.166, 21.793], [2.753, 3.893, 16.197], [5.836, 4.544, 15.98], [4.801, 7.239, 19.384], [0.811, 3.924, 23.743], [1.146, 5.888, 14.841], [3.802, 1.375, 16.872], [1.904, 4.002, 20.11], [3.296, 9.169, 21.981], [10.363, 6.469, 17.624], [9.99, 4.232, 19.318], [3.212, 0.617, 18.693], [8.547, 2.174, 21.981], [0.812, 0.423, 23.743], [7.433, 7.423, 22.271], [7.275, 0.352, 20.144], [3.62, 7.421, 23.795], [10.019, 9.172, 23.38], [6.186, 5.625, 19.458], [8.546, 9.175, 21.994], [3.292, 5.671, 21.979], [0.451, 7.39, 15.861], [0.774, 2.172, 21.787], [8.928, 7.825, 15.782], [6.622, 1.335, 17.87], [0.766, 5.676, 21.791], [3.299, 2.17, 21.986], [6.061, 3.928, 23.743], [5.979, 1.994, 19.69], [3.62, 0.419, 23.799], [5.834, 9.048, 19.629], [1.749, 2.184, 18.241], [0.834, 4.18, 11.602], [4.139, 2.545, 19.296], [7.434, 0.424, 22.277], [1.982, 7.586, 20.063], [8.545, 5.674, 21.99], [6.06, 7.417, 23.739], [8.459, 0.342, 18.415], [7.431, 3.924, 22.271], [0.002, 0.359, 13.688], [4.767, 2.171, 23.375], [0.125, 3.82, 16.054], [6.021, 2.177, 21.793], [9.766, 9.291, 18.029], [0.81, 7.423, 23.753], [6.021, 9.167, 21.786], [2.182, 3.921, 22.27], [2.183, 0.42, 22.272], [0.748, 9.066, 14.781], [7.574, 5.726, 17.969], [2.724, 9.468, 15.117], [6.893, 7.892, 14.126], [9.276, 1.723, 14.373], [6.689, 5.127, 14.077], [2.338, 5.769, 18.296], [9.043, 9.397, 11.184], [9.08, 4.039, 17.385], [1.845, 0.872, 14.488], [8.627, 7.531, 18.302], [5.686, 0.02, 16.459], [7.628, 3.647, 15.973], [3.121, 7.718, 18.265], [5.005, 4.681, 17.958], [3.428, 2.049, 15.041], [4.414, 0.015, 14.784], [4.733, 0.251, 19.988], [2.923, 2.438, 11.997], [7.894, 3.046, 13.87], [0.471, 8.998, 11.912], [7.246, 7.359, 20.073]]}, "structure_after_r2SCAN": {"cell_angstrom": [10.5, 10.5, 29.0], "elements": "Si O O O O O O Si O Si O O Si O Si Si O O O O O O O Si O Si Si Si O Si O O Si O Si O O O Si Si O O O O O O Si Si O O O O O O Si Si O O O O O Si Si O O O O Si O Si O Si Hf O O Hf O O Hf Hf Hf O O Hf O O Hf O O O O O O Hf Hf O O Hf O O O O O O O O Hf O O Hf O O Hf Hf O O Hf O O O O O O Hf O Hf O O O Hf O O O Hf Hf Hf Hf O O O O O Hf Hf O O In O O O O In In O Zr In O Zr O Zr O O O Zr O O", "tags": "1110101010101110100110010101011000111110100101100001110011010011010000012111122211122211212122121112111211122212212212112221211112122121212122221111111111111111111111", "positions_angstrom": [[9.757, 4.202, 11.25], [2.544, 10.379, 11.072], [9.111, 4.228, 12.712], [4.388, 4.452, 6.08], [2.819, 7.75, 11.571], [7.135, 4.186, 6.013], [0.973, 2.299, 9.462], [8.097, 5.47, 6.389], [9.918, 7.522, 19.633], [2.338, 1.19, 5.824], [4.867, 0.769, 11.599], [5.652, 2.505, 7.458], [5.714, 6.308, 9.036], [4.997, 6.849, 12.662], [1.319, 4.425, 15.1], [0.326, 8.301, 8.45], [7.521, 10.125, 15.512], [5.387, 7.601, 8.058], [7.51, 8.94, 6.991], [7.099, 9.919, 11.257], [3.189, 5.103, 12.023], [2.685, 3.723, 7.792], [7.8, 0.941, 7.582], [10.25, 1.631, 10.315], [9.202, 10.196, 5.436], [6.461, 0.888, 11.295], [0.176, 9.542, 5.767], [3.87, 6.508, 11.582], [9.549, 5.746, 5.688], [3.462, 1.207, 10.995], [5.122, 3.151, 14.684], [5.148, 8.707, 5.796], [6.307, 1.23, 8.229], [0.181, 9.492, 7.381], [1.832, 8.923, 11.01], [5.184, 6.491, 15.346], [9.395, 7.84, 9.249], [4.532, 6.258, 10.123], [8.652, 6.291, 9.265], [5.132, 10.328, 6.052], [8.935, 9.511, 13.391], [1.743, 5.409, 5.852], [5.978, 4.854, 8.294], [9.682, 0.267, 9.727], [0.517, 6.892, 7.659], [3.495, 1.853, 9.505], [2.194, 3.859, 12.195], [0.481, 6.482, 6.085], [0.49, 7.967, 5.3], [2.345, 2.781, 5.367], [3.814, 0.568, 5.507], [7.147, 6.65, 9.743], [1.524, 8.56, 9.455], [0.16, 1.329, 11.871], [2.765, 4.144, 6.222], [6.256, 7.944, 6.727], [6.476, 1.512, 9.78], [4.519, 9.435, 17.6], [8.501, 5.274, 7.964], [7.07, 1.929, 12.386], [6.557, 0.323, 5.389], [7.849, 10.387, 6.32], [5.982, 6.657, 13.926], [9.243, 2.925, 10.399], [1.267, 0.123, 5.195], [9.44, 5.563, 10.44], [5.297, 0.058, 7.678], [2.272, 2.344, 8.538], [1.971, 1.234, 7.408], [5.749, 4.013, 6.904], [7.004, 6.656, 6.109], [8.044, 8.888, 14.606], [10.015, 2.218, 23.086], [2.471, 7.782, 16.066], [6.912, 3.874, 19.793], [0.721, 5.872, 19.328], [9.872, 0.494, 19.662], [3.617, 3.967, 23.513], [2.175, 7.466, 21.991], [4.766, 5.715, 23.079], [3.008, 3.866, 18.022], [1.846, 3.582, 13.772], [9.346, 2.144, 17.897], [10.013, 5.717, 23.095], [6.015, 5.716, 21.494], [6.057, 0.465, 23.461], [0.347, 2.334, 19.38], [7.213, 9.119, 17.917], [8.866, 7.468, 23.522], [1.999, 9.505, 17.972], [8.869, 0.474, 23.521], [1.872, 0.535, 19.943], [8.866, 3.966, 23.517], [4.764, 9.213, 23.085], [0.552, 9.337, 19.416], [0.765, 9.211, 21.51], [2.672, 3.954, 15.966], [5.838, 4.621, 15.8], [4.814, 7.293, 19.095], [0.808, 3.969, 23.46], [1.118, 5.934, 14.569], [3.82, 1.514, 16.638], [1.906, 4.037, 19.832], [3.293, 9.214, 21.697], [10.372, 6.504, 17.379], [9.99, 4.284, 19.091], [3.214, 0.658, 18.41], [8.544, 2.219, 21.698], [0.809, 0.467, 23.46], [7.43, 7.468, 21.988], [7.275, 0.411, 19.865], [3.617, 7.465, 23.512], [10.016, 9.217, 23.097], [6.183, 5.677, 19.203], [8.544, 9.22, 21.71], [3.289, 5.716, 21.696], [0.426, 7.414, 15.62], [0.772, 2.216, 21.504], [8.893, 7.846, 15.59], [6.627, 1.402, 17.605], [0.763, 5.72, 21.508], [3.296, 2.214, 21.703], [6.058, 3.972, 23.46], [5.976, 2.048, 19.418], [3.618, 0.464, 23.516], [5.839, 9.102, 19.351], [1.727, 2.208, 17.974], [0.881, 4.196, 11.376], [4.132, 2.581, 19.053], [7.431, 0.469, 21.993], [1.989, 7.632, 19.78], [8.542, 5.719, 21.707], [6.057, 7.462, 23.456], [8.465, 0.388, 18.129], [7.428, 3.969, 21.988], [-0.016, 0.415, 13.597], [4.764, 2.216, 23.092], [0.026, 3.922, 15.827], [6.018, 2.222, 21.509], [9.778, 9.329, 17.75], [0.807, 7.468, 23.469], [6.018, 9.212, 21.503], [2.179, 3.965, 21.987], [2.18, 0.465, 21.989], [0.704, 9.15, 14.674], [7.545, 5.778, 17.685], [2.703, 9.55, 14.986], [6.878, 7.998, 13.929], [9.26, 1.739, 14.324], [6.77, 5.227, 13.943], [2.352, 5.803, 18.034], [9.018, 9.373, 11.097], [9.031, 4.104, 17.198], [1.808, 0.93, 14.392], [8.625, 7.583, 18.041], [5.674, 0.15, 16.185], [7.571, 3.627, 15.822], [3.137, 7.741, 17.978], [4.987, 4.725, 17.741], [3.398, 2.151, 14.786], [4.37, 0.124, 14.556], [4.738, 0.293, 19.702], [2.956, 2.434, 11.973], [7.927, 3.078, 13.774], [0.454, 9.006, 11.836], [7.251, 7.4, 19.803]]}, "run_times": ["melt and quench of 2 cells with the learned potential PET-MAD, 64 runs (166 atoms): 2,356 to 4,833 s each on 4 vCPUs (AMD EPYC, Intel Xeon).", "r²SCAN relaxation, 128 runs (166 atoms): 92 to 1,070 s each on 16 vCPUs (AMD EPYC, Intel Xeon).", "HSE06 single point, 4 runs (166 atoms): 469 to 972 s each on 16 vCPUs (AMD EPYC, Intel Xeon)."]}